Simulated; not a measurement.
{"formula": "Ti3Ta3Sb2", "space_group": "R32", "property": "Bader charges", "method": {"name": "r²SCAN, with Bader's analysis of the density", "program": "our DFT code", "known_error": "In our tests on over 100 crystals, our DFT code's and VASP's mean charges of an element differed by 0.01 e in the median, and by about 0.3 e at most, in perchlorates, where our DFT code's match a calculation with all the electrons."}, "notes": ["A Bader charge is not an oxidation state: in a salt it's usually smaller, and in an alloy it also counts how the atoms share the space.", "Our own script averages the atoms' charges, and gives any maximum of the density on a bond between two like atoms of a non-metal or metalloid to those atoms.", "Electrons between the atoms, as in an electride, count as an atom's unless the density has a maximum there.", "The values leave out spin–orbit coupling."], "values": {"mean_charges_e": {"Ti": 1.03, "Ta": -0.11, "Sb": -1.38}, "mean_basin_volumes_Å3": {"Ti": 11.4, "Ta": 19.7, "Sb": 25.0}}, "structure": {"cell": {"a": 7.417, "c": 9.024}, "sites": [["Ti", "9d", 0.7394, 0, 0], ["Ta", "9e", 0.2438, 0, 0.5], ["Sb", "6c", 0, 0, 0.241]], "relaxed_in": "r²SCAN", "starting_structure": "a calculated one from the Open Quantum Materials Database"}, "ground_state": {"method": "r²SCAN", "program": "our DFT code", "energy_above_hull_meV_per_atom": 83, "magnetic_order": "none"}, "run_times": {"this_property": ["Our DFT code, r²SCAN single point with Bader charges (8 atoms, 686 k-points): 65 s on 4 vCPUs (AMD EPYC)."]}}